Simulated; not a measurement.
{"formula": "Na6MnTe4", "space_group": "P6_3mc", "property": "orbital make-up of the electronic states", "method": {"name": "r²SCAN+rVV10, with Löwdin's projections of the states", "program": "our DFT code", "known_error": "In our tests on 61 crystals, our DFT code and VASP agreed within 0.05 eV on a centre and 1 point on a share nine times in ten, but another choice of orbitals often changes a share by 10 to 60% of itself, and typically moves a centre by 0.1 eV, or by 0.3 for an early metal's d and 0.7 for a metal's p."}, "notes": ["Our DFT code projects the states on free atoms' orbitals, made orthogonal by Löwdin's method, and our own script averages over energy, so counts and shares are approximate.", "A shell's centre is the mean energy of the middle 80% of its filled states, over all its element's atoms, and its marks are the means around their 10% and 90% points. Its count includes its share of the bonds, so a formally empty shell has one too.", "Energies are from the valence-band top, and states are counted down to −12 eV, or −17 for Te 5s and Te 5p. A shell may have gaps between its marks, so its centre is a mean and needn't be a level. Weight in a distant band can pull a mark far out, and the centre too.", "The shares of the highest filled and the lowest empty state are means over any states that are degenerate with them. Those within 0.3 eV can differ, since a flatter band nearby can outweigh that state.", "The rest of the states lies in shells that aren't named, such as most elements' outer s, or in no orbital, as between the atoms. At the lowest empty state it is so large that the named shells are a poor description. Most metals' empty p shells aren't projected on, so their neighbours' counts and shares take in part of that weight.", "These states are calculated without spin–orbit coupling, which would split Te 5p.", "The remaining notes are on the crystal's structure and ground state.", "Without a U, the gap in r²SCAN+rVV10 of a compound with moments on an open d shell can be several times too narrow.", "With spin–orbit coupling a gap in r²SCAN+rVV10 is usually too narrow, so it needn't be nearer the real one than the gap without.", "r²SCAN+rVV10 can choose the wrong magnetic order, or give one to a crystal that really has none."], "caution": "The crystal's structure or ground state is in some doubt; see the notes after the results.", "structure": {"cell": {"a": 9.999, "c": 7.62}, "sites": [["Na", "6c", 0.1498, 0.8502, 0], ["Na", "6c", 0.4738, 0.5262, 0.3271], ["Mn", "2b", "1/3", "2/3", 0.7056], ["Te", "2b", "1/3", "2/3", 0.0644], ["Te", "6c", 0.1842, 0.8158, 0.5964]], "relaxed_in": "r²SCAN+rVV10", "starting_structure": "a measured one from the Crystallography Open Database"}, "values": {"filled_shells": {"Mn 3d": {"electrons_per_atom": 5.4, "centre_eV": -2.74, "lower_mark_eV": -3.2, "upper_mark_eV": -0.8}, "Te 5s": {"electrons_per_atom": 1.8, "centre_eV": -10.04, "lower_mark_eV": -10.3, "upper_mark_eV": -9.5}, "Te 5p": {"electrons_per_atom": 5.2, "centre_eV": -1.52, "lower_mark_eV": -2.9, "upper_mark_eV": -0.5}}, "shares_within_0.3_eV_of_the_valence_band_top_percent": {"Te 5p": 82, "Mn 3d": 14, "the rest": 3}, "shares_within_0.3_eV_of_the_conduction_band_bottom_percent": {"Mn 3d": 57, "Te 5p": 5, "Te 5s": 5, "the rest": 32}, "shares_of_the_highest_filled_state_percent": {"Te 5p": 84, "Mn 3d": 13, "the rest": 2}, "shares_of_the_lowest_empty_state_percent": {"Te 5s": 31, "the rest": 69}}, "ground_state": {"method": "r²SCAN+rVV10", "program": "our DFT code", "energy_above_hull_meV_per_atom": 6, "magnetic_order": "antiferromagnetic"}, "notes_on_the_results": {"notes": ["The remaining notes are on the crystal's structure and ground state.", "The ground state's band edges weren't searched for again with spin–orbit coupling, so its gap with that may be too wide."]}, "run_times": {"this_property": ["Our DFT code, r²SCAN+rVV10 single point with density of states (44 atoms, 3×3×3 k-mesh, 7×7×7 k-mesh for the density of states, spin-polarised): 27 min on 16 vCPUs (AMD EPYC)."]}}